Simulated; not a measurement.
{"material": "amorphous SiO₂/largely crystalline HfO₂ with an oxide layer of 75% Po and 25% Ra", "family": "dipole layers between amorphous silica and largely crystalline hafnia", "design": {"dopant": "Ra", "codopant": "Po", "share": 75}, "added_cations_1e14_per_cm2": {"Po": 5.44, "Ra": 1.81}, "method": "Learned potentials made this structure. NEP89 quenched the two films, and PET-MAD relaxed them, and then, with every mass set to 25 u, melted the middle of the stack at 5000 K, held it at 3200 K for 4.5 ps, cooled it to 1400 K in 9 ps and then to 100 K, and relaxed it. r²SCAN at 500 eV (PAW, Γ point, dipole correction) then relaxed it for up to 12 steps, towards 0.12 eV/Å. Atoms tagged 0 stayed where the potentials put them, and those tagged 2 moved as one body. The undoped stacks' and crystalline oxides' values were calculated beforehand in the DFT code, with the same PAW files. A threshold shift is the vacuum step of a blank, which is the same stack with a layer of HfO₂, less this stack's.", "check_against_measurements": "This method missed its check: for six elements, differences between mean shifts were 0.32 V off, where 0.25 was allowed and predicting no change gives 0.44. That supports a large change's direction, and not its size. The other quantities are unchecked. No measured shift was compared for Po. No measured shift was compared for Ra.", "limits": "There is no silicon channel, gate metal or fixed charge, and the layer was put at the interface by hand. The potentials have no explicit long-range electrostatics. PET-MAD's energies favour large dipoles more than r²SCAN's do, so it probably exaggerates differences between layers. The slab's free faces can set its gap. The melt's height is fixed by an assumed volume for each oxide, which the added thickness mostly repeats.", "note": "This is one small glass. Its step scatters from glass to glass by 0.6 to 1.2 V, depending on the layer, so only the mean of many is a prediction. A state's shares are as the DFT code divides it among the atoms, and another division would give other shares.", "zero_of_the_shifts": "The blank only adds HfO₂ to HfO₂, which should shift nothing, yet its vacuum step lies 0.26 ± 0.05 V from that of the stack with no layer, for an unknown cause. So the zero of these shifts is unsure by about that much, and those from the blank were mostly more negative than the measured ones.", "threshold_shift_of_all_cells_V": {"mean": -1.266, "standard_error": 0.074, "cells": 126, "mean_from_the_stack_with_no_layer": -0.997}, "r2SCAN": {"vacuum_step_hafnia_less_silica_eV": 0.037, "slab_gap_eV": 2.511, "highest_filled_state_shares": {"O": 0.95, "Si": 0.0, "Hf": 0.05, "Po": 0.0, "Ra": 0.0}, "lowest_empty_state_shares": {"O": 0.5, "Si": 0.01, "Hf": 0.01, "Po": 0.48, "Ra": 0.0}, "threshold_shift_V": -1.733, "largest_force_left_eV_per_angstrom": 0.473, "dopants": {"Po": {"effective_coordination_number": 3.46, "oxygen_bond_angstrom": 2.059, "share_of_its_oxygens_on_Si": 0.47, "share_of_its_oxygens_on_Hf": 0.26}, "Ra": {"effective_coordination_number": 7.3, "oxygen_bond_angstrom": 2.85, "share_of_its_oxygens_on_Si": 0.31, "share_of_its_oxygens_on_Hf": 0.5}}, "Si_O_Si_bridges": 42, "oxygens_on_one_Si": 12, "O_O_bonds": 0}, "structure_from_the_learned_potentials": {"cell_angstrom": [10.5, 10.5, 30.0], "elements": "O O O O O Si Si O O O O O O O Si O O Si O O O Si Si Si Si O O Si O O O Si O Si O O O O O O O Si O O O Si O Si O O Si Si O O Si O Si O O Si Si O O O Si O Si O O Si O Si O O O O Hf Hf O Hf Hf O O O O O O O O Hf O O Hf Hf O Hf O Hf Hf O O O Hf O Hf Hf O Hf O Hf O O O O Hf O Hf Hf O Hf O Hf O Hf O O O O O O O O O O O O O O O Hf Hf Hf O O O O Po O O Po O O O O O Ra O Po Ra O O Po Po O O Po", "tags": "0001000011000001111000010111010011111001001001101011111011010011100111102112122122111112222121222111112112221121221212221112111222121122212121121111111111111111111111", "positions_angstrom": [[8.595, 2.858, 5.344], [7.49, 2.323, 7.654], [4.572, 2.184, 7.939], [5.435, 6.429, 11.591], [8.938, 7.068, 8.596], [7.246, 3.088, 6.245], [4.482, 1.883, 6.349], [7.182, 4.684, 6.528], [7.292, 3.448, 12.143], [5.745, 2.438, 10.244], [0.291, 10.341, 8.009], [3.583, 8.041, 5.892], [9.866, 8.601, 6.302], [5.073, 6.066, 6.456], [10.054, 2.414, 5.946], [8.208, 5.688, 10.862], [0.513, 7.667, 11.772], [4.411, 1.912, 9.51], [4.303, 0.335, 9.819], [5.875, 2.416, 5.665], [7.478, 7.368, 6.494], [3.532, 6.531, 6.496], [8.811, 2.454, 8.576], [5.77, 7.984, 11.183], [6.568, 6.095, 7.031], [9.808, 3.576, 11.754], [2.127, 9.413, 10.53], [4.455, 3.716, 17.354], [2.935, 6.519, 8.017], [3.687, 5.086, 9.846], [10.207, 0.818, 5.608], [3.209, 9.513, 6.48], [3.97, 4.311, 12.266], [0.732, 9.231, 11.349], [10.453, 3.427, 14.366], [3.147, 2.697, 17.371], [8.989, 1.144, 9.502], [2.65, 5.409, 5.682], [6.499, 6.269, 8.652], [3.132, 2.549, 10.328], [4.184, 0.282, 6.104], [2.167, 3.931, 6.224], [1.157, 5.681, 10.0], [8.343, 9.506, 8.121], [10.048, 2.59, 7.556], [7.748, 6.684, 9.65], [4.292, 1.815, 12.643], [9.527, 10.202, 9.018], [8.526, 3.658, 9.568], [0.786, 3.398, 5.52], [4.064, 5.626, 11.324], [0.445, 3.747, 12.864], [9.983, 9.455, 10.347], [4.54, 8.373, 10.205], [1.318, 6.319, 11.514], [2.064, 4.099, 7.858], [3.484, 9.461, 9.651], [1.786, 2.85, 12.572], [1.741, 9.798, 5.884], [8.403, 4.09, 11.116], [8.673, 8.107, 7.326], [3.147, 9.31, 8.082], [2.878, 6.644, 11.786], [0.663, 10.151, 12.654], [6.321, 9.418, 13.988], [3.262, 2.797, 5.819], [2.335, 5.307, 8.929], [7.189, 7.999, 10.414], [6.095, 0.526, 14.069], [3.274, 2.878, 11.919], [0.88, 5.318, 12.72], [0.245, 10.005, 6.418], [3.94, 2.716, 24.589], [5.04, 2.735, 20.929], [7.828, 2.757, 20.776], [1.498, 2.715, 24.65], [8.904, 0.996, 20.52], [2.647, 4.464, 24.224], [9.147, 7.964, 22.635], [1.015, 9.648, 19.415], [0.059, 6.214, 23.125], [9.188, 9.719, 24.586], [4.974, 6.145, 20.896], [1.852, 4.411, 19.158], [1.406, 9.019, 15.252], [5.05, 9.723, 21.004], [10.267, 0.841, 19.072], [9.187, 2.719, 24.588], [6.746, 2.716, 24.643], [2.646, 0.964, 24.223], [6.427, 0.967, 22.824], [10.284, 6.255, 20.974], [7.893, 4.466, 24.217], [3.431, 4.47, 20.533], [1.498, 9.713, 24.648], [0.061, 2.716, 23.119], [9.15, 0.973, 22.632], [1.098, 2.482, 19.197], [3.648, 0.868, 20.523], [7.806, 9.705, 20.751], [6.199, 6.315, 17.11], [2.446, 6.251, 20.687], [2.646, 7.963, 24.225], [2.549, 2.591, 20.692], [0.947, 6.263, 19.145], [5.309, 6.217, 23.115], [6.423, 4.467, 22.826], [7.894, 7.965, 24.217], [2.209, 8.041, 18.917], [6.328, 2.604, 19.358], [3.899, 0.967, 22.638], [4.984, 8.048, 19.044], [6.747, 6.217, 24.641], [3.94, 9.719, 24.595], [8.897, 7.938, 20.521], [3.898, 7.97, 22.638], [3.596, 7.954, 20.496], [7.896, 0.967, 24.215], [1.175, 0.965, 22.834], [0.062, 9.714, 23.119], [7.692, 6.259, 20.754], [8.831, 4.571, 20.464], [2.484, 9.678, 20.864], [5.309, 2.716, 23.116], [7.207, 4.463, 19.023], [9.59, 6.814, 15.384], [10.336, 2.792, 20.821], [1.173, 4.467, 22.838], [1.5, 6.214, 24.656], [3.942, 6.217, 24.592], [10.304, 9.664, 21.035], [6.748, 9.717, 24.643], [4.125, 4.557, 16.023], [6.623, 9.766, 17.199], [9.144, 4.472, 22.633], [3.896, 4.47, 22.635], [9.188, 6.216, 24.597], [9.788, 5.025, 18.779], [1.175, 7.961, 22.836], [6.356, 9.714, 19.308], [5.308, 9.717, 23.12], [6.223, 6.313, 19.241], [7.492, 1.011, 19.032], [6.425, 7.967, 22.826], [5.292, 8.617, 14.939], [5.976, 8.996, 12.426], [1.718, 3.251, 15.844], [7.847, 9.076, 14.478], [9.633, 9.911, 16.522], [1.028, 6.924, 15.2], [5.816, 2.855, 17.293], [4.978, 0.847, 19.007], [2.252, 0.748, 18.905], [1.349, 6.085, 16.977], [10.19, 8.043, 18.961], [8.364, 4.409, 16.404], [1.784, 1.208, 15.346], [0.134, 0.032, 14.733], [4.207, 0.16, 16.46], [7.51, 7.939, 18.94], [0.354, 2.883, 17.216], [5.168, 6.339, 15.345], [8.117, 8.553, 16.537], [4.568, 4.538, 18.786], [6.735, 5.548, 14.547], [6.288, 1.604, 12.094]]}, "structure_after_r2SCAN": {"cell_angstrom": [10.5, 10.5, 30.0], "elements": "O O O O O Si Si O O O O O O O Si O O Si O O O Si Si Si Si O O Si O O O Si O Si O O O O O O O Si O O O Si O Si O O Si Si O O Si O Si O O Si Si O O O Si O Si O O Si O Si O O O O Hf Hf O Hf Hf O O O O O O O O Hf O O Hf Hf O Hf O Hf Hf O O O Hf O Hf Hf O Hf O Hf O O O O Hf O Hf Hf O Hf O Hf O Hf O O O O O O O O O O O O O O O Hf Hf Hf O O O O Po O O Po O O O O O Ra O Po Ra O O Po Po O O Po", "tags": "0001000011000001111000010111010011111001001001101011111011010011100111102112122122111112222121222111112112221121221212221112111222121122212121121111111111111111111111", "positions_angstrom": [[8.595, 2.858, 5.344], [7.49, 2.323, 7.654], [4.572, 2.184, 7.939], [5.432, 6.512, 11.616], [8.938, 7.068, 8.596], [7.246, 3.088, 6.245], [4.482, 1.883, 6.349], [7.182, 4.684, 6.528], [7.355, 3.331, 12.101], [5.827, 2.432, 10.163], [0.291, 10.341, 8.009], [3.583, 8.041, 5.892], [9.866, 8.601, 6.302], [5.073, 6.066, 6.456], [10.054, 2.414, 5.946], [8.184, 5.666, 10.86], [0.486, 7.646, 11.71], [4.467, 1.919, 9.502], [4.308, 0.344, 9.839], [5.875, 2.416, 5.665], [7.478, 7.368, 6.494], [3.532, 6.531, 6.496], [8.811, 2.454, 8.576], [5.779, 8.047, 11.133], [6.568, 6.095, 7.031], [9.856, 3.631, 11.787], [2.133, 9.386, 10.502], [4.888, 3.922, 17.124], [2.935, 6.519, 8.017], [3.704, 5.124, 9.838], [10.207, 0.818, 5.608], [3.209, 9.513, 6.48], [4.013, 4.361, 12.25], [0.75, 9.211, 11.343], [10.668, 3.405, 14.371], [3.601, 2.899, 17.105], [8.96, 1.135, 9.492], [2.65, 5.409, 5.682], [6.499, 6.269, 8.652], [3.209, 2.596, 10.298], [4.184, 0.282, 6.104], [2.167, 3.931, 6.224], [1.162, 5.656, 9.999], [8.343, 9.506, 8.121], [10.048, 2.59, 7.556], [7.752, 6.668, 9.653], [4.425, 1.855, 12.569], [9.527, 10.202, 9.018], [8.605, 3.662, 9.575], [0.786, 3.398, 5.52], [4.077, 5.678, 11.314], [0.54, 3.764, 12.861], [9.989, 9.501, 10.368], [4.564, 8.367, 10.116], [1.334, 6.324, 11.501], [2.064, 4.099, 7.858], [3.491, 9.474, 9.642], [1.857, 2.862, 12.475], [1.741, 9.798, 5.884], [8.443, 4.075, 11.131], [8.673, 8.107, 7.326], [3.147, 9.31, 8.082], [2.888, 6.7, 11.742], [0.772, 10.067, 12.686], [6.263, 9.473, 13.905], [3.262, 2.797, 5.819], [2.335, 5.307, 8.929], [7.212, 7.999, 10.394], [6.384, 0.622, 13.951], [3.368, 2.901, 11.891], [0.98, 5.331, 12.728], [0.245, 10.005, 6.418], [4.27, 2.873, 24.388], [5.368, 2.934, 20.695], [8.151, 2.886, 20.571], [1.828, 2.872, 24.448], [9.228, 1.123, 20.329], [2.977, 4.622, 24.023], [9.477, 8.121, 22.434], [1.367, 9.805, 19.242], [0.389, 6.371, 22.924], [9.518, 9.877, 24.384], [5.324, 6.293, 20.677], [2.273, 4.558, 18.906], [1.656, 9.359, 15.509], [5.368, 9.871, 20.79], [10.605, 0.992, 18.888], [9.517, 2.876, 24.387], [7.076, 2.874, 24.441], [2.976, 1.122, 24.022], [6.757, 1.124, 22.623], [10.621, 6.426, 20.759], [8.223, 4.623, 24.015], [3.815, 4.629, 20.325], [1.828, 9.87, 24.447], [0.391, 2.874, 22.918], [9.48, 1.13, 22.43], [1.415, 2.669, 19.079], [3.98, 1.044, 20.337], [8.119, 9.85, 20.568], [6.714, 6.612, 16.802], [2.791, 6.394, 20.494], [2.976, 8.12, 24.024], [2.874, 2.766, 20.528], [1.305, 6.398, 18.988], [5.639, 6.374, 22.914], [6.753, 4.624, 22.624], [8.224, 8.123, 24.016], [2.56, 8.192, 18.722], [6.682, 2.74, 19.148], [4.229, 1.124, 22.436], [5.326, 8.182, 18.845], [7.077, 6.374, 24.44], [4.27, 9.876, 24.394], [9.247, 8.106, 20.318], [4.228, 8.128, 22.437], [3.943, 8.102, 20.302], [8.226, 1.124, 24.014], [1.505, 1.123, 22.632], [0.392, 9.871, 22.917], [8.025, 6.438, 20.532], [9.148, 4.717, 20.29], [2.82, 9.837, 20.672], [5.639, 2.874, 22.915], [7.573, 4.621, 18.842], [9.998, 7.194, 15.154], [10.652, 2.947, 20.654], [1.503, 4.624, 22.637], [1.83, 6.371, 24.455], [4.272, 6.374, 24.391], [10.624, 9.809, 20.826], [7.078, 9.874, 24.442], [4.551, 4.819, 15.814], [6.818, 9.85, 16.985], [9.474, 4.63, 22.432], [4.226, 4.628, 22.434], [9.518, 6.373, 24.395], [10.204, 5.075, 18.641], [1.505, 8.118, 22.635], [6.668, 9.868, 19.128], [5.638, 9.875, 22.918], [6.582, 6.467, 19.026], [7.841, 1.128, 18.82], [6.755, 8.125, 22.625], [5.045, 8.797, 14.702], [5.958, 9.181, 12.27], [2.08, 3.483, 15.76], [7.679, 8.777, 14.36], [9.535, 10.394, 16.106], [1.411, 7.288, 15.083], [6.249, 3.078, 17.071], [5.325, 1.03, 18.839], [2.59, 0.933, 18.722], [1.658, 6.219, 16.732], [10.536, 8.205, 18.731], [8.813, 4.463, 16.307], [2.21, 1.512, 15.174], [0.499, 0.351, 14.69], [4.314, 0.234, 16.432], [7.867, 8.12, 18.724], [0.751, 2.97, 17.078], [5.747, 6.369, 15.024], [8.33, 8.705, 16.388], [4.954, 4.778, 18.534], [7.264, 5.431, 14.299], [6.372, 1.522, 11.972]]}, "run_times": ["melt and quench of 2 cells with the learned potential PET-MAD, 64 runs (166 atoms): 2,063 to 6,003 s each on 4 vCPUs (AMD EPYC, Intel Xeon).", "r²SCAN relaxation, 128 runs (166 atoms): 557 to 3,109 s each on 16 vCPUs (AMD EPYC, Intel Xeon).", "HSE06 single point, 4 runs (166 atoms): 847 to 1,569 s each on 16 vCPUs (AMD EPYC, Intel Xeon)."]}